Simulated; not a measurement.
{"formula": "La2RhAgGa", "space_group": "P2_1/m", "property": "optical response and colour of a metal", "method": {"name": "r²SCAN", "program": "dft", "known_error": "In our tests on 21 metals, its reflectance near 633 nm missed the measured one by 4 percentage points in the median, but by 19 to 28 in copper, TiN and AuAl₂, and in an earlier test by 38 in VN."}, "notes": ["The spectrum is that of independent particles, without local fields or spin–orbit coupling. The free electrons' damping isn't calculated, but taken as 0.1 eV. The transitions between bands are smeared by 0.1 eV, and their lifetimes, which would smooth peaks and dips, are left out.", "A reflectance is a flat surface's at normal incidence, and the colour is that of its mirror reflection in daylight. They and ε are means over polarisations. The film is free-standing and has that mean ε, and the sunlight is AM1.5G. The sphere is far smaller than the wavelength, and a value for a range is a mean over photon energy.", "r²SCAN puts the filled d bands of Ag too high, so any transitions from them begin too low, in a true metal by some tenths of an eV. r²SCAN misplaces the f levels of La, so the transitions from or to them are unreliable.", "The lowest plasmon is taken as the first energy at which ε₁ rises through zero with an ε₂ under 2, or under 5 if that zero is sharp. The strongest peak of energy loss can lie far higher. Over 8 eV ε₁ often grazes zero, so the plasmon can be many eV wide, and another zero could have counted. Its energy hasn't been tested against measurement."], "values": {"unscreened_plasma_energy_of_free_electrons_eV": 2.88, "least_unscreened_plasma_energy_over_polarisations_eV": 2.5, "polarisation_of_plasmon_and_onset": "in the direction in which the crystal conducts best", "lowest_plasmon_eV": 11.82, "interband_onset_eV": null, "reflectance_percent": {"450 nm": 49, "550 nm": 54, "633 nm": 54, "650 nm": 55}, "permittivity_at_633_nm": {"ε1": -2.4, "ε2": 17}, "interband_ε2": {"0.5 eV": 75, "0.75 eV": 55, "1 eV": 39, "1.25 eV": 29, "1.5 eV": 21, "2 eV": 17, "3 eV": 12, "5 eV": 6.7}, "plasmonic_quality_−ε1/ε2_at_633_nm": 0.14, "colour_CIELAB": {"L*": 78, "a*": 0, "b*": 4, "C*": 4}, "sunlight_absorbed_by_an_opaque_piece_percent": 41, "daylight_through_a_10_nm_film_percent": 28, "width_of_hyperbolic_range_eV": 0.0, "absorption_of_a_small_sphere_in_water_um2_per_um3": {"400 to 700 nm": 19, "700 to 1350 nm": 5.7}, "mean_interband_ε2_from_800_to_2500_nm": 41}, "structure": {"cell": {"a": 7.45, "b": 4.506, "c": 7.783, "beta": 109.59}, "sites": [["La", "2e", 0.1393, 0.25, 0.3535], ["La", "2e", 0.275, 0.25, 0.9484], ["Rh", "2e", 0.8748, 0.25, 0.9021], ["Ag", "2e", 0.6546, 0.25, 0.3461], ["Ga", "2e", 0.5466, 0.25, 0.677]], "relaxed_in": "r²SCAN", "starting_structure": "a calculated one from the Alexandria database"}, "ground_state": {"method": "r²SCAN", "program": "dft", "energy_above_hull_meV_per_atom": 76, "magnetic_order": "none"}, "notes_on_the_results": {"notes": ["The free electrons' plasma energy is 2.88 eV (3.2 along b, 2.9 at 35° from a and 2.5 at 54° from c). The plasmon is given for light polarised in the direction in which the crystal conducts best. With the transitions between bands, the lowest plasmon lies at 11.82 eV, where that polarisation's ε₁ rises through zero and ε₂, with the free electrons' part, is 0.80.", "For light polarised in the direction in which the crystal conducts best, the ε₂ of the transitions between bands is already over 1 at 0.3 eV, the lowest energy that is looked at, so no onset is given. A clear window, in which it stays under 1 just above the plasmon, is looked for only where the plasmon lies under 5 eV.", "At 633 nm, by axis, ε is −5.4 + 16i along b, −3.1 + 19i at 34° from a and 1.2 + 16i at 15° from c. Depending on the polarisation, the reflectance runs from 49 to 58%, a contrast of 9 points.", "The absorption of a small sphere of it in water has no strong, clear peak between 0.5 and 5 eV, but rises to 75 μm² per μm³ by 5 eV. The sphere's plasmon needs ε₁ near −3.5 and a small ε₂.", "From 2.46 eV to 2.87 eV, ε₁ is negative for one polarisation and positive for another, and that is the widest of several such stretches. But to count as hyperbolic it has to be larger in size than ε₂ in both, and no such range is 0.05 eV wide. Within that stretch it comes nearest at 2.64 eV, where ε is −2.8 + 12i along b and 1.1 + 13i at 12° from a."]}, "run_times": {"this_property": ["r²SCAN single point with independent-particle optics (10 atoms, 240 k-points, 120-point k-mesh for the optics, 199 bands, k·p interpolation between the k-points): 3.0 min on 4 vCPUs (AMD EPYC)."]}}